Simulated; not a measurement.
{"formula": "K2SnSbH", "space_group": "P2_1/m", "property": "Mössbauer parameters", "of": {"nucleus": "121Sb"}, "method": {"name": "r²SCAN+rVV10", "program": "dft", "known_error": "In our tests its isomer shifts missed 16 measured ones by 0.5 mm/s on average, and its quadrupole couplings missed 83 measured ones of various elements, three of them Sb's, by 10% in the median."}, "notes": ["The parameters are for atoms at rest. Velocities are for the γ ray of 37.13 keV. The coupling is eQVzz, for the ground level's tabulated quadrupole moment Q of −543 mb (Stone, IAEA, INDC(NDS)-0833, 2021).", "The isomer shift is against InSb, from the density at the nucleus by a straight line that is fitted to the measured shifts of 16 sites. In our tests that line put InSb itself at +0.47 mm/s, and not at zero. How well it ranks similar crystals hasn't been tested.", "Spin–orbit coupling is left out, which can move the gradients at and beside Sn and Sb. In our tests it moved some heavy elements' by next to nothing, and Bi's in Bi₂Se₃ by over half.", "The remaining notes are on the crystal's structure and ground state.", "Without spin–orbit coupling, a narrow gap in r²SCAN+rVV10 of a compound of Sb, Te, Hg or Tl can be too wide as well as too narrow."], "structure": {"cell": {"a": 6.857, "b": 4.395, "c": 10.612, "beta": 102.56}, "sites": [["K", "2e", 0.1997, 0.25, 0.4105], ["K", "2e", 0.7076, 0.25, 0.9319], ["Sn", "2e", 0.6645, 0.25, 0.3167], ["Sb", "2e", 0.1586, 0.25, 0.7965], ["H", "2e", 0.416, 0.25, 0.2079]], "relaxed_in": "r²SCAN+rVV10", "starting_structure": "a calculated one from the Alexandria database"}, "values": {"sites": {"Sb": {"isomer_shift_mm_per_s": 0.24, "quadrupole_coupling_mm_per_s": 14.64, "Vzz_1e21_V_per_m2": -33.4, "asymmetry": 0.4, "Vzz_axis": "at 89° to its shortest bond (to Sn)"}}}, "ground_state": {"method": "r²SCAN+rVV10", "program": "dft", "energy_above_hull_meV_per_atom": 0, "magnetic_order": "none"}, "notes_on_the_results": {"notes": ["By Löwdin's projections, Sb's valence shell holds 1.68 s and 4.04 p electrons, of which the p orbital along the axis of Vzz holds 1.71 electrons, and the two across it 1.17 each on average. These counts move charge from anions to cations, so they compare only between sites with like neighbours, and to about 0.03 electron. In our tests such counts followed large changes of a gradient, but not always those of about 10%. In a few test crystals an s electron was worth about −19 mm/s of shift, and a p electron +1."]}, "run_times": {"this_property": ["r²SCAN+rVV10 single point with electric field gradients (10 atoms, 140 k-points): 9 s on 16 vCPUs (AMD EPYC).", "r²SCAN+rVV10 single point (10 atoms, 140 k-points): 11 s on 16 vCPUs (AMD EPYC).", "Together these used 5.3 vCPU-minutes."]}}